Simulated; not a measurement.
{"formula": "Ca5La", "space_group": "P-62m", "property": "magnetic ground state among collinear orders", "method": {"name": "r²SCAN", "program": "dft", "known_error": "On metals with no moment on V to Ni or in an f shell in our tests, it told rightly whether a magnet has a net moment or is an antiferromagnet in 4 of 7, gave moments to 7 of 18 that have no magnetic order, and made weak magnets' moments several times too large. Its competing phases and elements may have used any of our builds. Put on one zero, their energies agreed within 0.13 meV per atom in nine of ten, but about one magnetic run in fifty ended in another state."}, "notes": ["The moments are spins alone, and a site's is that within a sphere whose radius is about 0.4 of its atom's shortest bond.", "A label such as Ca1 counts that element's sites, in the structure's order."], "caution": "Some of these results are doubtful; see the notes after them.", "values": {"magnetic_order": "antiferromagnetic", "kind_of_order_is_decided_in_this_method": true, "net_moment_μB_per_formula_unit": 0.0, "site_moments_μB": {"Ca1": [0.03, -0.03], "La": [0.59, -0.59]}}, "structure": {"cell": {"a": 6.783, "c": 6.401}, "sites": [["Ca", "2c", "1/3", "2/3", 0], ["Ca", "3g", 0.3259, 0, 0.5], ["La", "1a", 0, 0, 0]], "relaxed_in": "r²SCAN", "starting_structure": "a calculated one from the Alexandria database"}, "ground_state": {"method": "r²SCAN", "program": "dft", "energy_above_hull_meV_per_atom": 33}, "notes_on_the_results": {"notes": ["By their coarse meshes of k-points, the list's energies can be several meV off.", "Another structure of this formula, one from Alexandria in space group P-6m2, lies 28 meV per atom below the crystal.", "Spins are opposed in all of the La–La pairs at 6.40 Å and in none at 6.78 Å. The spins form alternating (001) layers, 6.4 Å apart. Only some starts reach its moments, and DFT often gives such a metal moments that the real one lacks, so this one's may not be real.", "This is the lowest state found from five collinear starts. The list's distances and energies, per La, are from rougher runs with fewer k-points, on the structure relaxed from parallel spins. With the two compared states relaxed and with the full k-points, this state lies 27 meV per La below parallel spins. The list leaves out the state without moments, which lies at +157."]}}